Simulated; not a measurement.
{"formula": "Ba2GaGeN", "space_group": "P2_1/m", "property": "point defect", "of": {"defect": "Ga vacancy"}, "method": {"name": "r²SCAN+rVV10 supercell at one k-point, searched from several starting structures in PBEsol, corrected for its size, and set against HSE06's band edges", "program": "VASP 6.6.1, with our DFT code for the band edges and the permittivity, and pydefect 0.10.1 for the correction", "known_error": "This sort of defect wasn't checked systematically, but donors' levels deeper than 0.1 eV were 0.4 eV from measured ones on average, and anion vacancies' 0.6 eV; formation energies were 0.5 eV off for Schottky and Frenkel pairs, nearly all in halides, and a like calculation of neutral oxygen vacancies was 0.8 eV off; those tests had no host whose gap r²SCAN closes."}, "notes": ["N₂ is taken as no richer than at 1000 K and 1 bar, and all else is at 0 K."], "caution": "Some of these results are doubtful; see the notes after them.", "structure": {"cell": {"a": 7.246, "b": 4.184, "c": 9.265, "beta": 108.86}, "sites": [["Ba", "2e", 0.1887, 0.25, 0.3819], ["Ba", "2e", 0.2033, 0.25, 0.9609], ["Ga", "2e", 0.5398, 0.25, 0.754], ["Ge", "2e", 0.6575, 0.25, 0.297], ["N", "2e", 0.8146, 0.25, 0.8281]], "relaxed_in": "r²SCAN+rVV10", "starting_structure": "a measured one from the Crystallography Open Database"}, "values": {"host_band_gap_eV": 0.38, "stable_charges": [3, 2, 1, 0], "further_charges_may_be_stable": true, "transition_levels": [{"charges": "+3/+2", "above_valence_band_eV": 0.11, "below_conduction_band_eV": 0.27}, {"charges": "+2/+1", "above_valence_band_eV": 0.3, "below_conduction_band_eV": 0.08}, {"charges": "+1/0", "above_valence_band_eV": null, "below_conduction_band_eV": null}], "formation_energy_with_fermi_level_at_valence_band_top_eV": {"+3": 0.85, "+2": 0.95, "+1": 1.25, "0": null, "-1": 2.32}, "formation_energy_with_fermi_level_in_mid_gap_eV": 1.33, "growth_for_these_energies": {"favours_the_defect": "most", "chemical_potentials_from_elements_at_0_K_eV": {"Ga": -0.9}, "in_equilibrium_with": ["solid Ba₃Ge₂N₂ from the Materials Project", "solid Ba₂Ge from the Materials Project", "solid Ba₁₂N₇ from our own calculations"]}, "opposite_growth": {"chemical_potentials_from_elements_at_0_K_eV": {"Ga": -0.49}, "in_equilibrium_with": ["N₂ gas at 1000 K and 1 bar", "solid Ba₂Ga₃Ge from OQMD"], "adds_to_formation_energy_eV": 0.41}, "unpaired_electrons": {"+3": 0, "+2": 1, "+1": 0}}, "ground_state": {"method": "r²SCAN+rVV10", "program": "our DFT code", "energy_above_hull_meV_per_atom": 0, "magnetic_order": "none"}, "notes_on_the_results": {"notes": ["Charges from +3 to −3 were calculated, in a supercell of 50 atoms whose images lie 10.6 Å apart. There, at one mean-value k-point, away from Γ, VASP relaxed 24 defect structures with PBEsol, and then, with r²SCAN+rVV10, the best at each charge that the defect held. A relaxation stops, often at its first step in the second functional, once it is predicted to gain under 4 meV more in the first or 8 meV in the second, and that gain is counted. One that runs out of steps may have up to 50 meV left. The size correction (after Kumagai and Oba) uses a static permittivity of 16 to 39 by axis, from our DFT code's perturbation theory with r²SCAN. That functional gives this crystal a direct gap of only 0.51 eV, so the permittivity is a rough one, from a coarse k-mesh that avoids the points of high symmetry.", "Aligned by the mean electrostatic potential, HSE06's valence-band top lies 0.18 eV below r²SCAN+rVV10's, and its conduction-band bottom 0.17 eV above r²SCAN+rVV10's, whose gap is 0.03 eV with the supercell's settings. Since its bands meet or nearly do, r²SCAN+rVV10's edges needn't be the same states as HSE06's, so whatever rests on them is rough. Unless it is said below, a deep level stays put while those edges move, so its depth changes by that edge's shift.", "The level (+1/0) isn't settled: at a charge of 0, not every starting structure settled in the search for a distortion that traps its electron. It isn't known whether the defect can turn negative. At a charge of +2 and +1 the electron has a wide orbital made of the band's own states, so that electron's energy is counted from the conduction-band bottom, and moves with it from r²SCAN to HSE06. It isn't clear whether one of its orbitals shifts with a band edge from r²SCAN to HSE06, which leaves its deepest level unsettled.", "At a charge of +1, one Ge atom nearby moves 2.5 Å, into the empty site, and then has 1 N at 1.87 Å and 1 Ge at 2.54 Å. At a charge of +2, with one unpaired electron and 36% of the atoms' spin on one Ge and one N, one Ge atom nearby moves 2.4 Å, into the empty site, and then has 1 N at 1.86 Å and 1 Ge at 2.54 Å. At a charge of +3, one Ge atom nearby moves 2.4 Å, into the empty site, and then has 1 N at 1.83 Å and 1 Ge at 2.48 Å.", "At a charge of −1 it or the atoms near it can rearrange, but the best such structure that was found misses being stable by 0.31 eV where it comes nearest: its nearest N (at first 1.89 Å away) moves about 0.45 Å outwards.", "At a charge of −1 or above, the vacancy's holes can bond the anions around it in many ways. So further starting structures brought those anions together, or moved one towards the empty site. The most promising new structures, if any, were also relaxed in r²SCAN+rVV10, and count where it finds them clearly lower. A still lower one isn't ruled out. That near the valence-band top, and at so high a charge, (+3/+2) and (+2/+1) may not lie in the gap at all, given the error of the correction for the cell's size.", "These further numbers aren't settled. By r²SCAN+rVV10's own states, at +3, +2, +1, 0, −1, −2 and −3, (+1/0) lies 0.55 eV inside the conduction band. A carrier in a wide orbital is counted from its band edge there, and moves with it from r²SCAN to HSE06. The energy of so spread an electron depends on the cell. At its one k-point, the perfect crystal's lowest empty level lies 0.29 eV above the conduction-band bottom.", "These numbers aren't settled, and are only for information. With the Fermi level at the valence-band top, the formation energy came out at 1.62 eV or less at a charge of 0. A bound isn't a run's energy, but that of the next charge with a weakly bound carrier added.", "With the Fermi level at the valence-band top, the formation energy is 2.65 eV at a charge of −2 and 3.70 eV at −3. By these runs those charges are never stable, and in a larger cell the defect may not keep them.", "The charge +2 is stable by only 0.10 eV, which is within this method's error, so it may not be stable at all. Only the nearest neighbours are listed, so longer bonds may be left out.", "The remaining notes are on the crystal's structure and ground state.", "In r²SCAN+rVV10, a gap as narrow as this crystal's is often half the real one, or less."]}, "run_times": {"this_property": ["Our DFT code, r²SCAN single point, 2 runs (10 atoms): 8 s (36 k-points) and 14 s (144 k-points) on 4 vCPUs (AMD EPYC).", "Our DFT code, r²SCAN single point with band energies (10 atoms, 96 k-points, bands at 160 k-points): 14 s on 16 vCPUs (AMD EPYC).", "Our DFT code, r²SCAN single point with band energies, 2 runs (10 atoms, 96 k-points): 13 s (bands at 15 k-points) and 14 s (bands at 22 k-points) on 4 vCPUs (AMD EPYC).", "Our DFT code, HSE06 single point with band energies, 4 runs (10 atoms, 70 k-points): from 3.0 min (bands at 2 k-points) to 6.0 min (bands at 14 k-points) on 16 vCPUs (AMD EPYC), summing to 18 min.", "Our DFT code, r²SCAN single point with band energies (10 atoms, 72 k-points, bands at 4 k-points): 13 s on 4 vCPUs (AMD EPYC).", "Our DFT code, r²SCAN DFPT permittivity and Born charges with their ground state (10 atoms, 36 k-points): 2.1 min on 16 vCPUs (AMD EPYC).", "Our DFT code, r²SCAN DFPT Γ-point phonons with their ground state (10 atoms, 36 k-points): 7.4 min on 16 vCPUs (AMD EPYC).", "pydefect, finite-size charge corrections, 26 runs: 2 to 3 s each on 4 vCPUs, summing to 70 s.", "Its runs, timed or not, include those on the perfect crystal, and any on an element, but not those behind its hull of competing phases."]}}